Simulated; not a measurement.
{"formula": "LaRhGeF", "space_group": "P4/nmm", "property": "electric field gradients and quadrupole couplings", "method": {"name": "r²SCAN", "program": "dft", "known_error": "In our tests on 74 crystals, 83 quadrupole couplings of various elements lay typically 10% from the measured ones, and within 25% four times in five, though small ones can be far off."}, "notes": ["The gradients are for atoms at rest. Vzz is the tensor's principal value of largest size. A coupling is the size of eQVzz/h, for the isotope's tabulated quadrupole moment Q (Stone, IAEA, INDC(NDS)-0833, 2021)."], "caution": "Some of these results are doubtful; see the notes after them.", "values": {"sites": {"La": {"Vzz_1e21_V_per_m2": -2.43, "asymmetry": 0.0, "Vzz_axis": "along c", "isotope": "139La", "quadrupole_coupling_size_MHz": 12.1, "highest_NQR_line_MHz": 2.6}, "Rh": {"Vzz_1e21_V_per_m2": -0.01}, "Ge": {"Vzz_1e21_V_per_m2": -1.32, "asymmetry": 0.0, "isotope": "73Ge", "quadrupole_coupling_size_MHz": 6.26, "highest_NQR_line_MHz": 1.04}, "F": {"Vzz_1e21_V_per_m2": 0.93, "asymmetry": 0.0}}}, "structure": {"origin_choice": 2, "cell": {"a": 4.126, "c": 8.499}, "sites": [["La", "2c", 0.25, 0.25, 0.3165], ["Rh", "2a", 0.75, 0.25, 0], ["Ge", "2c", 0.25, 0.25, 0.8433], ["F", "2b", 0.75, 0.25, 0.5]], "relaxed_in": "r²SCAN", "starting_structure": "a calculated one from the Alexandria database"}, "ground_state": {"method": "r²SCAN", "program": "dft", "energy_above_hull_meV_per_atom": 29, "magnetic_order": "none"}, "notes_on_the_results": {"notes": ["At Rh, Ge and F, a coarser mesh of k-points may change the gradient by up to a quarter, or by 0.04 × 10²¹ V/m² where it is small.", "At Rh the asymmetry comes out as 0.00. Only Vzz is given as a value, and it shows only that the gradient is near zero, since in a metal so small a one may be mostly the k-mesh's noise."]}, "run_times": {"this_property": ["r²SCAN single point with electric field gradients (8 atoms, 2,700 k-points): 15 s on 16 vCPUs (AMD EPYC).", "r²SCAN single point with electric field gradients (8 atoms, 1,210 k-points): 23 s on 4 vCPUs (AMD EPYC).", "Together these used 5.5 vCPU-minutes."]}}